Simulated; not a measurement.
{"series": "Crystals of M(C15H28N3)(NMe2)3 (C15H28N3 is CN(C)C(=NC1CCCCC1)[N-]C1CCCCC1; NMe2 is C[N-]C)", "what_changes": "the metal M, or the crystal's form", "about": "These values are gathered from the members' own records, and the series may have further members that aren't given here. A pair of members is compared in the methods that have both. The methods disagree on it if two put it in opposite orders, each by more than any stated margin, and it's otherwise too close to tell if one is within that margin. Signs are counted likewise. A percentage is null where the mean size is within the margin. Agreement between methods doesn't show that they're right.", "quantities": [{"quantity": "the static energy of sublimation, in kJ/mol", "methods_and_checks": ["Plane-wave PAW DFT in VASP 6.6.1, at 520 eV, without spin–orbit coupling. rev-vdW-DF2 relaxed the crystal, with its cell and in its starting symmetry unless a mode at Γ proved clearly unstable, and the free molecule. r²SCAN-D4, r²SCAN+rVV10 and, in all but the dearest crystals, PBE0-D4 are single points on those structures. The compound is taken to stay this crystal and to evaporate whole: melting, other crystal forms, the loss of a ligand and decomposition weren't calculated, so a value doesn't show that it can be sublimed. In a check against measurements, rev-vdW-DF2 met our marks for enthalpies and temperatures, but missed our mark for changes between like compounds. They're mostly halides, carbonyls, cyclopentadienyls and β-diketonates, with no amide or alkoxide. Some vibrations, single points and gases' shapes were redone after its first scores. On 69 measured crystals the enthalpy's mean error was 13% in rev-vdW-DF2, 13% in r²SCAN-D4, 19% in r²SCAN+rVV10 and 11% in PBE0-D4, with biases of +8%, +3%, +17% and +3%. Part of that is the measurements', as two of one compound differ by 13% on average, in the 39 that have several. In rev-vdW-DF2 the change between 92 like pairs was off by 14 kJ/mol (81% of its mean size), with the right sign in 40 of the 53 changes of 10 kJ/mol or more. On 29, the kelvins at which a measured pressure is reached were off by 8%, 12%, 8% and 12%, in that order of methods, and the pressures by a mean 1.0, 1.6, 1.0 and 1.7 powers of ten. For the 16 metal-organics, hypothetical packings included, log10 of the calculated pressure over the measured one averaged +1.2, +1.9, +0.1 and +2.4, and 9 M(acac)3's entropies of sublimation were 12 to 20% too high, which r²SCAN+rVV10's high enthalpies offset. Hypothetical packings were off by 24% in 25 enthalpies and 15% in 6 temperatures, in rev-vdW-DF2. The worst temperature, ZrBr4's, was off by -44%."], "members": [{"member": "Ti(C15H28N3)(NMe2)3 in P2_1/c, COD 4067590", "rev-vdW-DF2": 143.7, "r²SCAN-D4": 124.9, "r²SCAN+rVV10": 149.1, "PBE0-D4": 114.8}, {"member": "Zr(C15H28N3)(NMe2)3 in P2_1/c, hypothetical, packed as its analogue in COD 4067590", "rev-vdW-DF2": 145.6, "r²SCAN-D4": 126.5, "r²SCAN+rVV10": 151.3, "PBE0-D4": 116.7}, {"member": "Hf(C15H28N3)(NMe2)3 in P2_1/c, hypothetical, packed as its analogue in COD 4067590", "rev-vdW-DF2": 146.9, "r²SCAN-D4": 127.3, "r²SCAN+rVV10": 152.6, "PBE0-D4": 117.5}], "agreement": {"margin": 2.0, "all methods": {"on_each_member's_sign": {"agree": 3, "disagree": 0}, "on_each_pair's_order": {"agree": 1, "disagree": 0, "too_close_to_tell": 2}}, "r²SCAN-D4 against rev-vdW-DF2": {"on_each_member's_sign": {"agree": 3, "disagree": 0}, "on_each_pair's_order": {"agree": 1, "disagree": 0, "too_close_to_tell": 2}, "mean_difference": -19.2, "mean_absolute_difference_as_percent_of_the_mean_size": 13.2, "mean_absolute_difference_in_changes_between_members_as_percent_of_their_mean_size": 25.0}, "r²SCAN+rVV10 against rev-vdW-DF2": {"on_each_member's_sign": {"agree": 3, "disagree": 0}, "on_each_pair's_order": {"agree": 1, "disagree": 0, "too_close_to_tell": 2}, "mean_difference": 5.6, "mean_absolute_difference_as_percent_of_the_mean_size": 3.9, "mean_absolute_difference_in_changes_between_members_as_percent_of_their_mean_size": 9.4}, "PBE0-D4 against rev-vdW-DF2": {"on_each_member's_sign": {"agree": 3, "disagree": 0}, "on_each_pair's_order": {"agree": 1, "disagree": 0, "too_close_to_tell": 2}, "mean_difference": -29.1, "mean_absolute_difference_as_percent_of_the_mean_size": 20.0, "mean_absolute_difference_in_changes_between_members_as_percent_of_their_mean_size": 15.6}}}]}